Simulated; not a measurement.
{"formula": "Sr3RhCu", "space_group": "P2_1/m", "property": "plasma frequency and Fermi velocity", "method": {"name": "r²SCAN", "program": "The DFT code and BoltzTraP2 26.3.1", "known_error": "In our tests on 28 metals, its plasma frequencies missed the measured ones by 13% in the median and were mostly too high, most of all in the magnets Fe and FeSn, at 1.7 and 2.6 times the measured."}, "notes": ["BoltzTraP2 interpolated the bands from 1344 irreducible k-points. The sums over the Fermi surface are at 300 K, without spin–orbit coupling. The plasma frequency is Drude's, unscreened. All electrons are taken to have one mean free path λ, which isn't calculated. Correlations that make electrons heavier are left out."], "values": {"plasma_frequency_eV": 2.74, "rms_fermi_velocity_1e5_m_per_s": 4.93, "resistivity_times_mean_free_path_1e-16_ohm_m2": 33.8, "lowest_plasma_frequency_eV": 2.13, "highest_plasma_frequency_eV": 3.41, "resistivity_times_mean_free_path_along_best_axis_1e-16_ohm_m2": 23.4, "resistivity_times_mean_free_path_along_worst_axis_1e-16_ohm_m2": 49.9}, "structure": {"cell": {"a": 7.145, "b": 4.248, "c": 10.675, "beta": 100.65}, "sites": [["Sr", "2e", 0.2172, 0.25, 0.0716], ["Sr", "2e", 0.2503, 0.25, 0.4362], ["Sr", "2e", 0.7612, 0.25, 0.2416], ["Rh", "2e", 0.923, 0.25, 0.7667], ["Cu", "2e", 0.5714, 0.25, 0.723]], "relaxed_in": "r²SCAN", "starting_structure": "a calculated one from the Alexandria database"}, "ground_state": {"method": "r²SCAN", "program": "dft", "energy_above_hull_meV_per_atom": 66, "magnetic_order": "none"}, "notes_on_the_results": {"notes": ["The plasma frequency is 3.41 eV at 3° from a, 2.52 along b and 2.13 at 3° from the normal to the ab plane, with a root mean square of 2.74. On their own k-mesh, these sums have 0.38 states per eV and atom at the Fermi level.", "The resistivity times λ is 23.4 × 10⁻¹⁶ Ω m² at 3° from a, 38.4 along b and 49.9 at 3° from the normal to the ab plane, with a harmonic mean of 33.8."]}, "run_times": {"this_property": ["r²SCAN single point with band energies, 8 runs (10 atoms, 144 k-points): from 10 s (bands at 182 k-points) to 30 s (bands at 672 k-points) on 16 vCPUs (AMD EPYC), summing to 2.8 min.", "BoltzTraP2, band interpolation and Boltzmann transport, 4 runs (10 atoms): from 3 s (5 bands, 182 irreducible k-points) to 12 s (6 bands, 1,344 irreducible k-points) on 4 vCPUs (AMD EPYC), summing to 24 s.", "Together these used 46 vCPU-minutes."]}}